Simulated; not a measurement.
{"formula": "CaTiN2", "space_group": "Pna2_1", "property": "spontaneous polarisation and its reversal", "method": {"name": "r²SCAN, by the Berry phase along a path from a relaxed non-polar structure, at 0 K", "program": "The DFT code, with our own scripts for that structure, the path, the branch and the barrier", "known_error": "In our tests on 22 ferroelectric phases, the polarisation at 0 K was typically 28% from the one measured at finite temperature and usually too high, by half or more in all five with barriers under 5 meV per atom. At worst it was 6.6 times the measured one in SrBi₂Ta₂O₉ and 3.5 times in Sn₂P₂S₆, or 1.9 and 2.3 times other published values, which we took up only after seeing those misses. No measurement tests the barrier or the field."}, "notes": ["The polarisation is the change from the reference, a non-polar structure halfway to the reversed crystal, on the one branch that the Berry phase follows over 7 points of a path from there to the crystal, which are interpolated and not relaxed. It is the charge that this route carries, and one that moves other atoms, or turns whole molecules, can give another size or the opposite sign.", "The reference was relaxed with its symmetry held, and is given with its own axes, origin and order of sites.", "The reference is the top of the path. Another route could be easier.", "Of six far references that were found, DFT was given only the two that a learned potential, PET-OMat, chose after relaxing each itself. No value here is the potential's.", "References were sought only in the crystal's primitive cell. An antipolar order that needs a larger cell wasn't tried, and could lie far lower, even below the crystal.", "The remaining notes are on the crystal's structure and ground state.", "The gap in r²SCAN is typically 20 to 30% too narrow, by our tests."], "caution": "Some of these results are doubtful; see the notes after them.", "values": {"spontaneous_polarisation_μC_per_cm2": 90.0, "switching_barrier_upper_bound_meV_per_atom": 51.8, "polar_well_depth_upper_bound_meV_per_atom": 51.8, "ideal_switching_field_upper_bound_MV_per_cm": 32.5, "its_components_along_the_axes_μC_per_cm2": {"c": 90.0}, "quanta_between_branches_μC_per_cm2": {"c": 36.1}, "shifts_along_the_polarisation_Å": {"Ca": 0.42, "Ti": 0.55, "N1": -0.22, "N2": 0.22}, "reference_band_gap_eV": 1.79, "reference_energy_above_the_crystal_meV_per_atom": 51.8, "reference_structure": {"space_group": "Pnma", "cell": {"a": 5.166, "b": 4.425, "c": 8.804}, "sites": [["Ca", "4c", 0.008, 0.25, 0.1283], ["Ti", "4c", 0.456, 0.25, 0.8806], ["N", "4c", 0.0047, 0.25, 0.3984], ["N", "4c", 0.1047, 0.25, 0.8426]]}}, "structure": {"cell": {"a": 6.025, "b": 7.364, "c": 5.288}, "sites": [["Ca", "4a", 0.0871, 0.1206, 0], ["Ti", "4a", 0.0663, 0.6264, 0.0251], ["N", "4a", 0.0449, 0.5929, 0.3797], ["N", "4a", 0.1171, 0.1604, 0.4622]], "relaxed_in": "r²SCAN", "starting_structure": "a calculated one from the Alexandria database"}, "ground_state": {"method": "r²SCAN", "program": "dft", "energy_above_hull_meV_per_atom": 14, "magnetic_order": "none"}, "notes_on_the_results": {"notes": ["The shifts of the crystal's sites run from the reference to the crystal, and are measured from the mean of the N atoms. The largest shift in any direction is 0.71 Å, of Ca.", "The ideal field comes from the path's steepest slope of the energy against the polarisation, with the whole crystal turning over at once. That is 5.2 times the path's mean slope, against 1.5 in a simple double well. Much of it may therefore arise because the points between the ends aren't relaxed. Real crystals switch at far lower fields, by moving the walls between domains, if they don't break down first.", "The path has a gap at every point that was calculated.", "The search went on to far references, which take a large shear, or a shift of over 1.2 Å for some atom or 0.56 Å as a root mean square. Their paths' values are printed only for comparison, since a real crystal may well not switch by so long a route.", "A far one, in space group C222_1, lies 164 meV per atom above the crystal. Its unrelaxed path's barrier is 470 meV per atom, and it carries 36.4 μC/cm².", "A far one, in space group I4_1/amd, lies 199 meV per atom above the crystal. It gives no polarisation, since it has no gap, or one under 0.15 eV, in r²SCAN (whose gaps are usually too narrow).", "The remaining notes are on the crystal's structure and ground state.", "The crystal lies 14 meV per atom above another structure of this formula, a measured one (COD 4002732) in space group Pmmn."]}, "run_times": {"this_property": ["r²SCAN relaxation, 5 runs (16 atoms): from 12 s (48 k-points, 2 steps) to 27 s (48 k-points, 10 steps) on 4 vCPUs (AMD EPYC), summing to 96 s.", "r²SCAN relaxation (16 atoms, 192 k-points, 7 steps): 19 s on 16 vCPUs (AMD EPYC).", "r²SCAN single point, 3 runs (16 atoms): from 15 s (486 k-points) to 25 s (180 k-points) on 4 vCPUs (AMD EPYC), summing to 56 s.", "r²SCAN single point with band energies, 2 runs (16 atoms): 9 s (48 k-points, bands at 87 k-points) and 12 s (36 k-points, bands at 64 k-points) on 16 vCPUs (AMD EPYC).", "r²SCAN single point with band energies, 3 runs (16 atoms): from 8 s (48 k-points, bands at 11 k-points) to 10 s (36 k-points, bands at 8 k-points) on 4 vCPUs (AMD EPYC), summing to 27 s.", "r²SCAN single point with Berry-phase polarisation, 8 runs (16 atoms): from 19 s (280 k-points) to 32 s (252 k-points) on 4 vCPUs (AMD EPYC), summing to 3.6 min.", "r²SCAN single point with Berry-phase polarisation, 10 runs (16 atoms): from 10 s to 24 s (both of those: 252 k-points) on 16 vCPUs (AMD EPYC), summing to 2.8 min.", "The learned potential PET-OMat, screening of polarisation-switching paths (16 atoms, 6 paths): 23 s on 4 vCPUs (Intel Xeon).", "Together these used 84 vCPU-minutes."]}}